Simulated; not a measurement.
{"formula": "Y8Sc", "space_group": "I4/mmm", "property": "magnetic ground state among collinear orders", "method": {"name": "r²SCAN", "program": "dft", "known_error": "On metals with no moment on V to Ni or in an f shell in our tests, it told rightly whether a magnet has a net moment or is an antiferromagnet in 4 of 7, gave moments to 7 of 18 that have no magnetic order, and made weak magnets' moments several times too large. Its competing phases and elements may have used any of our builds. Put on one zero, their energies agreed within 0.13 meV per atom in nine of ten, but about one magnetic run in fifty ended in another state."}, "notes": ["The moments are spins alone, and a site's is that within a sphere whose radius is about 0.4 of its atom's shortest bond.", "A label such as Y1 counts that element's sites, in the structure's order."], "caution": "Some of these results are doubtful; see the notes after them.", "structure": {"cell": {"a": 10.783, "c": 5.071}, "sites": [["Y", "8h", 0.3381, 0.3381, 0], ["Y", "8i", 0.3329, 0, 0], ["Sc", "2a", 0, 0, 0]], "relaxed_in": "r²SCAN", "starting_structure": "a calculated one from the Alexandria database"}, "values": {"magnetic_order": "antiferromagnetic", "kind_of_order_is_decided_in_this_method": true, "net_moment_μB_per_formula_unit": 0.0, "site_moments_μB": {"Y1": [0.21, -0.21], "Y2": [0.21, -0.21], "Sc": [0.4, -0.4]}, "list_of_orders": [{"order": "the ground state's order (spins opposed in half of the Y1–Y1 pairs at 3.48 Å, half of the Sc–Y2 pairs at 3.55 Å and half of the Y1–Y2 pairs at 3.57 Å)", "energy_meV_per_magnetic_atom": -3.6}, {"order": "spins opposed in all of the Sc–Y2 pairs at 3.55 Å (0.3 μB on only half of the Y and 0.8 μB on Sc)", "energy_meV_per_magnetic_atom": 0}, {"order": "spins opposed in all of the Sc–Y2 pairs at 3.55 Å and all of the Y1–Y2 pairs at 3.57 Å (0.2 μB on only 3/4 of the Y and 0.8 μB on Sc)", "energy_meV_per_magnetic_atom": 1.0}]}, "ground_state": {"method": "r²SCAN", "program": "dft", "energy_above_hull_meV_per_atom": 76}, "notes_on_the_results": {"notes": ["By their coarse meshes of k-points, the list's energies can be several meV off.", "Spins are opposed in half of the Y1–Y1 pairs at 3.49 Å and in half of the Sc–Y1 pairs at 3.54 Å. DFT often gives a metal weak moments that the real one lacks, so this one's may not be real.", "This is the lowest state found from 13 collinear starts. The list's distances and energies, per Y or Sc atom, are from rougher runs with fewer k-points, on the structure relaxed from parallel spins. With the two compared states relaxed and with the full k-points, this state lies 8.5 meV per Y or Sc atom below the state that parallel spins led to. Some spins of a parallel start turned over by themselves, so there is no relaxed parallel state to compare with. The list leaves out further states, from +6.9 up.", "In its magnetic order, a distortion shifts atoms by up to 0.03 Å, which is averaged out in the structure that is given."]}}